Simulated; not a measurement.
{"subject": "Diffusion of Zn in place of Cu, with one Cu vacancy, along the Σ5 (310)[001] symmetric tilt boundary of CuAl2 (θ phase)", "series": ["Vacancies, alone or with a guest, diffusing along the Σ5 (310)[001] symmetric tilt boundary of CuAl2 (θ phase), in which the moving element changes", "Diffusion of Zn in place of Cu, with one Cu vacancy, along grain boundaries of CuAl2 (θ phase), in which the boundary changes"], "method": "Plane-wave PAW r²SCAN, at a cutoff of 450 eV, with no spin–orbit coupling, zero-point energy, tunnelling or entropy. The periodic cell has 168 sites and one defect, 9.6 Å from its images. Its size is fixed, as are the atoms at its second boundary, 13.4 Å away. The perfect crystal's cell has 96 sites, and meshes that are about as dense. A learned potential proposed the defect's forms and the hops between them, some of several atoms at once, within about 4.5 Å of the boundary. An optimiser of ours then relaxed on r²SCAN's forces the forms that might be lowest, and the forms and saddles of the lowest routes, aiming at 0.03 eV/Å, on 4 k-points and with a Gaussian smearing of 0.25 eV. Those runs had no spin. It passed by those of the host's hops that the potential, corrected by the case's DFT results, put about 0.3 eV or more under their route's top. Hops in which atoms pass from site to site in a ring round the cell, or that take an antisite about half its width from the rest of the defect, were left out. Each relaxed hop was traced from end to end, in steps that move no atom by more than about 1 Å, so a short one may have no points but its ends and its top. No frequencies were calculated. Each energy is a single point on 23 k-points, with a search for lower electronic states, extrapolated from a smearing of 0.15 eV. There the program solves a few k-points and interpolates to the rest, and the search's trials take a coarser mesh. The other methods are such single points on r²SCAN's deciding structures, on 23 k-points, scaled to their own volume of CuAl2: PBEsol (360 eV, lengths × 1.0011) and RPBE (360 eV, lengths × 1.0199). Lengths, charges and moments are r²SCAN's. A route is a chain of hops that carries Zn on without end, at least partly along the named direction, and its migration barrier is its highest point over that defect's lowest form. A guest and its vacancy or extra atom travel together, within about half the cell's width, so routes on which they part are left out. Of the host's atoms only Cu was sent from site to site, so forms and routes with antisites weren't sought, though any that turned up count. They could raise or lower the barrier. Each migration barrier counts from the lowest state in its own cell, so where the boundary binds the mover it can have a higher one than the crystal and still carry more.", "known_errors": "In random cases without a gap, a second search, twice as hard and on another potential, changed the easiest direction's value by 0.03 eV on average (2% of the mean value), and by over 0.1 eV in 4 of 32, and the other direction's by 0.02 eV on average (1% of the mean value), and by over 0.1 eV in 3 of 32. In tests, mostly of metals' grain boundaries, a new search in a cell of about twice the area changed the easiest direction's value by 0.15 eV on average (8% of the mean value), and by over 0.1 eV in 7 of 12, and the other direction's by 0.13 eV on average (6% of the mean value), and by over 0.1 eV in 3 of 11. One ordered boundary or interface at 0 K isn't a real one, which is more disordered and has many routes. ", "lab_check": "Too few measurements could be compared to pass or fail our migration barriers in conducting compounds. The mean error of r²SCAN was 1.56 eV for 3 loosely measured activation energies of guests in films of TiN (205% of their size, with all of ours too high). Such measurements disagree widely, and a film may have open gaps between its grains.", "clean_boundary": {"method": "r²SCAN", "crystal": "θ phase", "sigma": 5, "disorientation_deg": 36.87, "energy_J_m2": 0.273, "excess_volume_A": 0.07, "work_of_separation_J_m2": 2.49, "roomiest_hole_radius_A": 1.96, "roomiest_hole_radius_in_the_bulk_A": 1.85, "repeat_in_coincidence_cells": 1, "found_by": "A search of 829 trials on interatomic potentials, ranked by the learned PET-MAD, varied the grains' slide, the boundary's number of atoms and its repeat, at the crystal's composition. r²SCAN relaxed the lowest candidates, and this is the lowest of those that ended soundly, or the simplest that ties with it."}, "doubts": ["At the boundary a lone Cu vacancy's lowest route passes through antisites in r²SCAN. Those weren't sought systematically beside the guest, so the guest's barrier may be too high, and its values don't compare with that vacancy's.", "Some of these results are doubtful; see the notes after them."], "in_the_perfect_crystal": [{"defect": "Zn in place of Cu, with one Cu vacancy", "searched": {"PET-MAD": {"starts": 111, "forms": 45, "paths": 220}, "r²SCAN": {"forms": 12, "paths": 3, "further_tops_looked_at": 3}}, "forms": [{"form": "A", "Zn": {"neighbours_A": {"Cu": [2.51], "Al": [2.55, 2.55, 2.55, 2.55, 2.66, 2.66, 2.66, 2.66]}, "next_atom_beyond_those_A": 4.07, "Voronoi_volume_A3": 14.4, "from_the_nearest_Cu_site_A": 0.16, "Bader_charge_e": -1.83}, "emptiest_Cu_site_before_it_was_emptied": {"neighbours_A": {"Cu": [2.4, 2.4], "Al": [2.56, 2.56, 2.56, 2.56, 2.56, 2.56, 2.56, 2.56]}, "next_atom_beyond_those_A": 4.24, "Voronoi_volume_A3": 12.1}, "nearest_atom_to_that_site_now_A": 2.24, "Zn_to_that_A": 2.24, "over_the_lowest_form_eV": {"r²SCAN": 0.0}}, {"form": "B", "Zn": {"neighbours_A": {"Cu": [2.38, 2.39], "Al": [2.62, 2.62, 2.62, 2.63, 2.63, 2.63, 2.64, 2.64]}, "next_atom_beyond_those_A": 4.23, "Voronoi_volume_A3": 12.9, "from_the_nearest_Cu_site_A": 0.01, "Bader_charge_e": -1.42}, "emptiest_Cu_site_before_it_was_emptied": {"neighbours_A": {"Cu": [2.4, 2.4], "Al": [2.56, 2.56, 2.56, 2.56, 2.56, 2.56, 2.56, 2.56]}, "next_atom_beyond_those_A": 4.24, "Voronoi_volume_A3": 12.1}, "nearest_atom_to_that_site_now_A": 2.34, "Zn_to_that_A": 4.23, "over_the_lowest_form_eV": {"r²SCAN": 0.03}}, {"form": "C", "Zn": {"neighbours_A": {"Cu": [2.44, 2.75], "Al": [2.61, 2.71, 2.78, 2.82, 2.94, 3.0, 3.02, 3.06]}, "next_atom_beyond_those_A": 3.2, "Voronoi_volume_A3": 16.6, "from_the_nearest_Cu_site_A": 2.35, "Bader_charge_e": -0.32}, "antisites": ["Al on Cu, 4.2 Å from the empty site", "Zn on Al, 2.6 Å from the empty site"], "element_of_the_empty_site": "Cu", "emptiest_Cu_site_before_it_was_emptied": {"neighbours_A": {"Cu": [2.4, 2.4], "Al": [2.56, 2.56, 2.56, 2.56, 2.56, 2.56, 2.56, 2.56]}, "next_atom_beyond_those_A": 4.24, "Voronoi_volume_A3": 12.1}, "nearest_atom_to_that_site_now_A": 0.07, "Zn_to_that_A": 2.68, "host_atoms_well_off_their_sites": 1, "over_the_lowest_form_eV": {"r²SCAN": 0.48}}, {"form": "D", "Zn": {"neighbours_A": {"Cu": [2.46, 2.66], "Al": [2.7, 2.7, 2.73, 2.86, 2.98, 3.01, 3.04, 3.08, 3.12]}, "next_atom_beyond_those_A": 3.3, "Voronoi_volume_A3": 16.8, "from_the_nearest_Cu_site_A": 2.29, "Bader_charge_e": -0.27}, "antisites": ["Al on Cu, 4.9 Å from the empty site", "Zn on Al, 2.6 Å from the empty site"], "element_of_the_empty_site": "Cu", "emptiest_Cu_site_before_it_was_emptied": {"neighbours_A": {"Cu": [2.4, 2.4], "Al": [2.56, 2.56, 2.56, 2.56, 2.56, 2.56, 2.56, 2.56]}, "next_atom_beyond_those_A": 4.24, "Voronoi_volume_A3": 12.1}, "nearest_atom_to_that_site_now_A": 0.1, "Zn_to_that_A": 2.79, "host_atoms_well_off_their_sites": 1, "over_the_lowest_form_eV": {"r²SCAN": 0.49}}, {"form": "E", "Zn": {"neighbours_A": {"Cu": [2.37, 2.4], "Al": [2.58, 2.58, 2.6, 2.6, 2.68, 2.69, 2.69]}, "next_atom_beyond_those_A": 4.13, "Voronoi_volume_A3": 15.1, "from_the_nearest_Cu_site_A": 0.14, "Bader_charge_e": -1.17}, "antisites": ["Al on Cu, 2.6 Å from the empty site"], "element_of_the_empty_site": "Al", "emptiest_Cu_site_before_it_was_emptied": {"neighbours_A": {"Cu": [2.4, 2.4], "Al": [2.56, 2.56, 2.56, 2.56, 2.56, 2.56, 2.56, 2.56]}, "next_atom_beyond_those_A": 4.24, "Voronoi_volume_A3": 12.1}, "nearest_atom_to_that_site_now_A": 0.25, "Zn_to_that_A": 4.74, "host_atoms_well_off_their_sites": 1, "over_the_lowest_form_eV": {"r²SCAN": 0.59}}], "main_hops": [{"hop": 1, "between_forms": ["D", "E"], "atoms_that_move_A": [["Zn", 2.16]], "Zn_at_the_top": {"neighbours_A": {"Cu": [2.37, 2.77], "Al": [2.5, 2.53, 2.65, 2.66]}, "next_atom_beyond_those_A": 3.28, "Voronoi_volume_A3": 17.7}, "top_over_its_two_ends_eV": {"r²SCAN": [0.4, 0.3]}, "top_over_the_lowest_form_eV": {"r²SCAN": 0.89}}, {"hop": 2, "between_forms": ["C", "D"], "atoms_that_move_A": [["Cu", 2.3]], "Cu_at_the_top": {"neighbours_A": {"Al": [2.4, 2.42, 2.43], "Zn": [2.4]}, "next_atom_beyond_those_A": 2.96, "Voronoi_volume_A3": 15.4, "Bader_charge_e": -1.31}, "top_over_its_two_ends_eV": {"r²SCAN": [0.85, 0.84]}, "top_over_the_lowest_form_eV": {"r²SCAN": 1.33}}], "lowest_route_in_any_direction": {"hops_in_a_repeat": 12, "repeat_A": 4.8, "highest_hop": 2, "migration_barrier_eV": {"r²SCAN": 1.33, "PBEsol": 1.28, "RPBE": 1.03}}}], "at_the_boundary": [{"defect": "Zn in place of Cu, with one Cu vacancy", "searched": {"PET-MAD": {"starts": 496, "forms": 308, "paths": 581}, "r²SCAN": {"forms": 51, "paths": 27, "further_tops_looked_at": 17}}, "forms": [{"form": "A", "Zn": {"height_A": 1.83, "neighbours_A": {"Al": [2.54, 2.55, 2.55, 2.64, 2.71, 2.75, 2.82, 2.87, 3.29], "Cu": [2.82]}, "next_atom_beyond_those_A": 3.8, "Voronoi_volume_A3": 16.1, "from_the_nearest_Cu_site_A": 0.47, "Bader_charge_e": -1.28}, "emptiest_Cu_site_before_it_was_emptied": {"height_A": 1.99, "neighbours_A": {"Cu": [2.35, 2.45], "Al": [2.38, 2.52, 2.53, 2.54, 2.54, 2.56, 2.67, 2.83]}, "next_atom_beyond_those_A": 3.97, "Voronoi_volume_A3": 12.3}, "nearest_atom_to_that_site_now_A": 1.91, "Zn_to_that_A": 1.91, "over_the_lowest_form_eV": {"r²SCAN": 0.0}}, {"form": "B", "Zn": {"height_A": 1.72, "neighbours_A": {"Al": [2.5, 2.59, 2.62, 2.68, 2.72, 2.74]}, "next_atom_beyond_those_A": 3.04, "Voronoi_volume_A3": 16.9, "from_the_nearest_Cu_site_A": 1.18}, "emptiest_Cu_site_before_it_was_emptied": {"height_A": 1.99, "neighbours_A": {"Cu": [2.35, 2.45], "Al": [2.38, 2.52, 2.53, 2.54, 2.54, 2.56, 2.67, 2.83]}, "next_atom_beyond_those_A": 3.97, "Voronoi_volume_A3": 12.3}, "nearest_atom_to_that_site_now_A": 1.26, "Zn_to_that_A": 1.26, "over_the_lowest_form_eV": {"r²SCAN": 0.01}}, {"form": "C", "Zn": {"height_A": 1.66, "neighbours_A": {"Cu": [2.38, 2.41], "Al": [2.57, 2.6, 2.6, 2.62, 2.72, 2.76, 2.8]}, "next_atom_beyond_those_A": 3.21, "Voronoi_volume_A3": 14.6, "from_the_nearest_Cu_site_A": 0.33, "Bader_charge_e": -0.97}, "antisites": ["Al on Cu, 2.4 Å from the empty site"], "element_of_the_empty_site": "Al", "emptiest_Cu_site_before_it_was_emptied": {"height_A": 1.99, "neighbours_A": {"Cu": [2.35, 2.45], "Al": [2.38, 2.52, 2.53, 2.54, 2.54, 2.56, 2.67, 2.83]}, "next_atom_beyond_those_A": 3.97, "Voronoi_volume_A3": 12.3}, "nearest_atom_to_that_site_now_A": 0.45, "Zn_to_that_A": 3.65, "host_atoms_well_off_their_sites": 1, "over_the_lowest_form_eV": {"r²SCAN": 0.02}}, {"form": "D", "Zn": {"height_A": 1.96, "neighbours_A": {"Cu": [2.34, 2.43], "Al": [2.5, 2.59, 2.6, 2.62, 2.62, 2.62, 2.72, 2.99]}, "next_atom_beyond_those_A": 3.87, "Voronoi_volume_A3": 13.3, "from_the_nearest_Cu_site_A": 0.06, "Bader_charge_e": -1.35}, "emptiest_Cu_site_before_it_was_emptied": {"height_A": 1.99, "neighbours_A": {"Cu": [2.35, 2.45], "Al": [2.38, 2.52, 2.53, 2.54, 2.54, 2.56, 2.67, 2.83]}, "next_atom_beyond_those_A": 3.97, "Voronoi_volume_A3": 12.3}, "nearest_atom_to_that_site_now_A": 2.06, "Zn_to_that_A": 4.62, "over_the_lowest_form_eV": {"r²SCAN": 0.21}}, {"form": "E", "Zn": {"height_A": 3.79, "neighbours_A": {"Cu": [2.38, 2.39], "Al": [2.58, 2.62, 2.62, 2.63, 2.63, 2.64, 2.66, 2.7]}, "next_atom_beyond_those_A": 3.99, "Voronoi_volume_A3": 13.0, "from_the_nearest_Cu_site_A": 0.03, "Bader_charge_e": -1.45}, "emptiest_Cu_site_before_it_was_emptied": {"height_A": 1.99, "neighbours_A": {"Cu": [2.35, 2.45], "Al": [2.38, 2.52, 2.53, 2.54, 2.54, 2.56, 2.67, 2.83]}, "next_atom_beyond_those_A": 3.97, "Voronoi_volume_A3": 12.3}, "nearest_atom_to_that_site_now_A": 2.07, "Zn_to_that_A": 4.85, "over_the_lowest_form_eV": {"r²SCAN": 0.24}}, {"form": "F", "Zn": {"height_A": 3.77, "neighbours_A": {"Cu": [2.38, 2.39], "Al": [2.6, 2.62, 2.62, 2.63, 2.64, 2.65, 2.65, 2.65]}, "next_atom_beyond_those_A": 3.98, "Voronoi_volume_A3": 13.0, "from_the_nearest_Cu_site_A": 0.04, "Bader_charge_e": -1.45}, "emptiest_Cu_site_before_it_was_emptied": {"height_A": 0.0, "neighbours_A": {"Cu": [2.39, 2.41], "Al": [2.53, 2.53, 2.54, 2.57, 2.57, 2.6, 2.6, 2.63]}, "next_atom_beyond_those_A": 4.19, "Voronoi_volume_A3": 12.3}, "nearest_atom_to_that_site_now_A": 2.26, "Zn_to_that_A": 4.9, "over_the_lowest_form_eV": {"r²SCAN": 0.49}}, {"form": "G", "Zn": {"height_A": 1.5, "neighbours_A": {"Al": [2.45, 2.48, 2.51, 2.55, 2.65, 2.78, 2.95], "Cu": [2.47, 2.96]}, "next_atom_beyond_those_A": 3.12, "Voronoi_volume_A3": 14.5, "from_the_nearest_Cu_site_A": 2.35}, "emptiest_Cu_site_before_it_was_emptied": {"height_A": 3.79, "neighbours_A": {"Cu": [2.39, 2.41], "Al": [2.52, 2.55, 2.56, 2.56, 2.56, 2.57, 2.57, 2.58]}, "next_atom_beyond_those_A": 3.99, "Voronoi_volume_A3": 12.2}, "nearest_atom_to_that_site_now_A": 2.31, "Zn_to_that_A": 3.18, "over_the_lowest_form_eV": {"r²SCAN": 0.84}}, {"form": "H", "Zn": {"height_A": 1.76, "neighbours_A": {"Cu": [2.4, 2.79], "Al": [2.53, 2.53, 2.65, 2.68, 2.78, 2.84, 2.96, 3.0, 3.09]}, "next_atom_beyond_those_A": 3.69, "Voronoi_volume_A3": 15.3, "from_the_nearest_Cu_site_A": 0.53}, "emptiest_Cu_site_before_it_was_emptied": {"height_A": 1.99, "neighbours_A": {"Cu": [2.35, 2.45], "Al": [2.38, 2.52, 2.53, 2.54, 2.54, 2.56, 2.67, 2.83]}, "next_atom_beyond_those_A": 3.97, "Voronoi_volume_A3": 12.3}, "nearest_atom_to_that_site_now_A": 2.09, "Zn_to_that_A": 3.78, "host_atoms_well_off_their_sites": 1, "over_the_lowest_form_eV": {"r²SCAN": 0.92}}, {"form": "I", "Zn": {"height_A": 3.69, "neighbours_A": {"Cu": [2.51, 2.56], "Al": [2.57, 2.59, 2.61, 2.66, 2.72, 2.74, 2.75, 2.79]}, "next_atom_beyond_those_A": 3.86, "Voronoi_volume_A3": 14.9, "from_the_nearest_Cu_site_A": 0.23}, "emptiest_Cu_site_before_it_was_emptied": {"height_A": 0.0, "neighbours_A": {"Cu": [2.39, 2.41], "Al": [2.53, 2.53, 2.54, 2.57, 2.57, 2.6, 2.6, 2.63]}, "next_atom_beyond_those_A": 4.19, "Voronoi_volume_A3": 12.3}, "nearest_atom_to_that_site_now_A": 2.11, "Zn_to_that_A": 4.78, "host_atoms_well_off_their_sites": 3, "over_the_lowest_form_eV": {"r²SCAN": 1.34}}], "main_hops": [{"hop": 1, "between_forms": ["one that isn't listed", "one that isn't listed"], "atoms_that_move_A": [["Zn", 2.22]], "Zn_at_the_top": {"height_A": 1.83, "neighbours_A": {"Cu": [2.38], "Al": [2.41, 2.49, 2.54]}, "next_atom_beyond_those_A": 3.14, "Voronoi_volume_A3": 17.3, "Bader_charge_e": -0.87}, "top_over_the_lowest_form_eV": {"r²SCAN": 1.17}}, {"hop": 2, "between_forms": ["H", "C"], "atoms_that_move_A": [["Cu", 2.28], ["Al", 1.78], ["Al", 1.08], ["Al", 1.0]], "Cu_at_the_top": {"height_A": 1.77, "neighbours_A": {"Al": [2.28, 2.33, 2.46, 2.58, 2.71, 2.86], "Zn": [2.42], "Cu": [2.75]}, "next_atom_beyond_those_A": 3.0, "Voronoi_volume_A3": 13.9}, "top_over_its_two_ends_eV": {"r²SCAN": [0.33, 1.22]}, "top_over_the_lowest_form_eV": {"r²SCAN": 1.25}}, {"hop": 3, "between_forms": ["H", "D"], "atoms_that_move_A": [["Cu", 2.51], ["Zn", 1.95], ["Al", 1.1], ["Al", 0.82]], "Zn_at_the_top": {"height_A": 1.88, "neighbours_A": {"Cu": [2.42, 2.61], "Al": [2.53, 2.55, 2.62, 2.64, 2.68, 2.83, 2.95, 2.98]}, "next_atom_beyond_those_A": 3.61, "Voronoi_volume_A3": 15.0, "Bader_charge_e": -0.97}, "top_over_its_two_ends_eV": {"r²SCAN": [0.34, 1.05]}, "top_over_the_lowest_form_eV": {"r²SCAN": 1.26}}, {"hop": 4, "between_forms": ["G", "E"], "atoms_that_move_A": [["Zn", 3.19], ["Al", 0.84]], "Zn_at_the_top": {"height_A": 2.35, "neighbours_A": {"Al": [2.36, 2.41, 2.41, 2.82, 2.9], "Cu": [2.56, 2.6]}, "next_atom_beyond_those_A": 3.11, "Voronoi_volume_A3": 15.8}, "top_over_its_two_ends_eV": {"r²SCAN": [1.08, 1.67]}, "top_over_the_lowest_form_eV": {"r²SCAN": 1.92}}, {"hop": 5, "between_forms": ["one that isn't listed", "one that isn't listed"], "atoms_that_move_A": [["Cu", 2.55], ["Al", 1.62], ["Al", 1.11]], "Cu_at_the_top": {"height_A": 2.49, "neighbours_A": {"Al": [2.37, 2.43, 2.53, 2.59, 2.66], "Cu": [2.43]}, "next_atom_beyond_those_A": 3.02, "Voronoi_volume_A3": 15.8}, "top_over_the_lowest_form_eV": {"r²SCAN": 2.03}}, {"hop": 6, "between_forms": ["E", "one that isn't listed"], "atoms_that_move_A": [["Cu", 2.94]], "Cu_at_the_top": {"height_A": 2.36, "neighbours_A": {"Al": [2.23, 2.25, 2.34, 2.62, 2.79, 2.88], "Zn": [2.46]}, "next_atom_beyond_those_A": 3.2, "Voronoi_volume_A3": 14.5}, "top_over_the_lowest_form_eV": {"r²SCAN": 2.09}}, {"hop": 7, "between_forms": ["I", "F"], "atoms_that_move_A": [["Cu", 2.58], ["Al", 1.84], ["Al", 1.15]], "Cu_at_the_top": {"height_A": 2.49, "neighbours_A": {"Al": [2.35, 2.45, 2.56, 2.56, 2.65], "Zn": [2.41]}, "next_atom_beyond_those_A": 2.98, "Voronoi_volume_A3": 16.0}, "top_over_its_two_ends_eV": {"r²SCAN": [0.8, 1.65]}, "top_over_the_lowest_form_eV": {"r²SCAN": 2.14}}], "lowest_route_along_[001]": {"hops_in_a_repeat": 16, "repeat_A": {"[001]": 4.8, "[1-30]": 0.0}, "highest_hop": 3, "migration_barrier_eV": {"r²SCAN": 1.26, "PBEsol": 1.3, "RPBE": 1.11}}, "lowest_route_along_[1-30]": {"hops_in_a_repeat": 27, "repeat_A": {"[001]": 2.4, "[1-30]": 9.49}, "highest_hop": 7, "migration_barrier_eV": {"r²SCAN": 2.14, "PBEsol": 2.23, "RPBE": 1.9}}}], "result": {"in the perfect crystal": {"migration_barrier_eV": {"r²SCAN": 1.33, "PBEsol": 1.28, "RPBE": 1.03}}, "along [001]": {"migration_barrier_eV": {"r²SCAN": 1.26, "PBEsol": 1.3, "RPBE": 1.11}}, "along [1-30]": {"migration_barrier_eV": {"r²SCAN": 2.14, "PBEsol": 2.23, "RPBE": 1.9}}, "segregation_energy_eV_negative_if_bound": {"r²SCAN": -0.4, "PBEsol": -0.44, "RPBE": -0.44}, "easiest_top_over_the_lowest_state_in_the_perfect_crystal_eV": {"r²SCAN": 0.86, "PBEsol": 0.86, "RPBE": 0.67}, "easiest_direction_less_the_perfect_crystal_eV": {"r²SCAN": -0.06, "PBEsol": 0.01, "RPBE": 0.08}, "agreement": "The methods disagree on the sign. In r²SCAN the migration barrier is lower along the boundary. In RPBE the migration barrier is higher along the boundary. In PBEsol the difference is within 0.05 eV of zero. They span 0.14 eV, or 175% of the largest.", "with_the_segregation_energy_counted": {"about": "That difference plus the segregation energy is the change in the activation energy of the flux that this defect carries, while it's dilute and in equilibrium with the perfect crystal. A strongly bound one soon fills its sites, and then gains less. Another defect may carry more.", "easiest_direction_less_the_perfect_crystal_eV": {"r²SCAN": -0.47, "PBEsol": -0.43, "RPBE": -0.36}, "agreement": "The methods agree on the sign. In r²SCAN, PBEsol and RPBE that flux has a lower activation energy along the boundary. They span 0.11 eV, or 23% of the largest."}, "log10_rates": {"about": "The common logarithm of (kT/h) exp(−E/kT), per second, with that migration barrier as E. The prefactor is assumed, and entropies and correlation are left out, so it may be off by a few powers of ten. It's for a defect that is already there.", "at_100_C": {"easiest direction": {"r²SCAN": -4.1, "PBEsol": -4.7, "RPBE": -2.1, "spread": 2.6}, "perfect crystal": {"r²SCAN": -5.1, "PBEsol": -4.4, "RPBE": -1.0, "spread": 4.1}}, "at_400_C": {"easiest direction": {"r²SCAN": 3.7, "PBEsol": 3.4, "RPBE": 4.8, "spread": 1.4}, "perfect crystal": {"r²SCAN": 3.2, "PBEsol": 3.6, "RPBE": 5.4, "spread": 2.2}}}}, "structures": {"of": "Zn in place of Cu, with one Cu vacancy, at the boundary, relaxed in r²SCAN", "cell_A": [[9.5995, 0.0, 0.0], [-2.3999, 9.4891, 0.0], [0.0, 0.0, 26.7024]], "boundary_at_z_A": 13.35, "symbols": "Al Al Al Al Al Al Al Al Al Al Al Al Al Al Al Al Cu Cu Cu Cu Cu Cu Cu Cu Cu Cu Cu Cu Al Al Al Al Al Al Al Al Al Al Al Al Al Al Al Al Al Al Al Al Al Al Al Al Al Al Al Al Al Al Al Al Al Al Al Al Al Al Al Al Al Al Al Al Al Al Al Al Al Al Al Al Al Al Al Al Al Al Al Al Al Al Al Al Al Al Al Al Al Al Al Al Al Al Al Al Al Al Al Al Al Al Al Al Al Al Al Al Al Al Al Al Al Al Al Al Cu Cu Cu Cu Cu Cu Cu Cu Cu Cu Cu Cu Cu Cu Cu Cu Cu Cu Cu Cu Cu Cu Cu Cu Cu Cu Cu Cu Cu Cu Cu Cu Cu Cu Cu Cu Cu Cu Cu Cu Cu Cu Zn", "lowest_form_A": [[4.8, 6.38, 0.0], [4.8, 3.39, 0.0], [2.4, 5.23, 0.0], [2.4, 8.3, 0.0], [4.8, 8.8, 1.51], [2.4, 2.55, 1.64], [2.4, 2.55, 25.06], [4.8, 8.8, 25.19], [9.6, 6.38, 0.0], [9.6, 3.39, 0.0], [7.2, 5.23, 0.0], [7.2, 8.3, 0.0], [9.6, 8.8, 1.51], [7.2, 2.55, 1.64], [7.2, 2.55, 25.06], [9.6, 8.8, 25.19], [1.2, 1.06, 0.0], [3.6, 1.06, 0.0], [5.97, 4.74, 1.99], [3.63, 4.74, 1.99], [3.63, 4.74, 24.72], [5.97, 4.74, 24.72], [6.0, 1.06, 0.0], [8.4, 1.06, 0.0], [10.77, 4.74, 1.99], [8.43, 4.74, 1.99], [8.43, 4.74, 24.72], [10.77, 4.74, 24.72], [4.8, 0.73, 2.25], [2.39, 6.95, 2.27], [4.79, 3.12, 3.52], [4.79, 6.3, 3.62], [2.39, 1.31, 4.08], [2.39, 4.5, 4.22], [2.38, 6.94, 5.38], [4.78, 0.59, 5.47], [4.78, 5.08, 6.01], [4.78, 8.29, 6.05], [2.37, 1.21, 7.31], [2.37, 4.43, 7.33], [2.37, 8.88, 7.9], [4.76, 2.56, 8.0], [4.74, 5.0, 9.17], [4.76, 8.16, 9.3], [2.34, 3.16, 9.66], [2.33, 6.38, 9.8], [4.73, 2.55, 11.04], [2.4, 8.74, 11.12], [4.74, 6.9, 11.74], [2.4, 0.69, 11.84], [2.39, 3.01, 13.68], [2.45, 6.22, 13.56], [4.82, 4.1, 13.35], [4.8, 1.2, 13.35], [2.4, 0.59, 14.91], [4.85, 6.94, 15.0], [2.42, 8.75, 15.6], [4.82, 2.53, 15.66], [2.42, 6.36, 16.86], [2.41, 3.17, 16.96], [4.81, 8.18, 17.43], [4.83, 4.98, 17.56], [4.82, 2.55, 18.73], [2.42, 8.88, 18.82], [2.42, 4.4, 19.35], [2.41, 1.19, 19.41], [4.81, 8.28, 20.64], [4.82, 5.07, 20.69], [4.81, 0.59, 21.24], [2.41, 6.93, 21.32], [2.41, 4.5, 22.48], [2.41, 1.3, 22.62], [4.8, 6.3, 23.08], [4.81, 3.12, 23.18], [2.4, 6.95, 24.43], [4.8, 0.72, 24.46], [9.6, 0.73, 2.25], [7.19, 6.95, 2.28], [9.59, 3.12, 3.52], [9.59, 6.3, 3.62], [7.18, 1.31, 4.08], [7.19, 4.5, 4.22], [7.17, 6.94, 5.38], [9.58, 0.6, 5.47], [9.56, 5.07, 6.01], [9.57, 8.3, 6.05], [7.17, 1.2, 7.31], [7.18, 4.41, 7.37], [7.16, 8.9, 7.89], [9.56, 2.56, 7.98], [9.57, 5.0, 9.18], [9.55, 8.16, 9.28], [7.16, 3.2, 9.75], [7.15, 6.36, 9.84], [9.58, 2.6, 11.07], [7.19, 8.74, 11.1], [9.65, 6.9, 11.7], [7.22, 0.73, 11.86], [7.4, 3.18, 13.32], [7.19, 6.1, 13.31], [9.86, 4.5, 13.13], [9.64, 1.17, 13.32], [7.22, 0.7, 14.86], [9.58, 6.93, 14.99], [7.19, 8.75, 15.6], [9.62, 2.52, 15.57], [7.24, 6.34, 16.84], [7.24, 3.19, 16.94], [9.62, 8.17, 17.43], [9.61, 4.98, 17.53], [9.61, 2.55, 18.72], [7.22, 8.88, 18.82], [7.22, 4.4, 19.34], [7.22, 1.2, 19.4], [9.61, 8.27, 20.64], [9.61, 5.07, 20.69], [9.61, 0.59, 21.23], [7.21, 6.93, 21.31], [7.21, 4.5, 22.48], [7.21, 1.3, 22.62], [9.6, 6.3, 23.08], [9.61, 3.12, 23.18], [7.2, 6.95, 24.43], [9.6, 0.72, 24.45], [5.98, 8.56, 3.79], [3.59, 8.56, 3.79], [1.18, 2.84, 5.74], [3.58, 2.83, 5.74], [3.57, 6.66, 7.62], [5.96, 6.66, 7.61], [3.56, 0.89, 9.57], [1.16, 0.93, 9.58], [6.01, 8.43, 13.34], [3.62, 8.48, 13.36], [1.24, 4.73, 15.33], [3.62, 4.75, 15.35], [1.21, 0.91, 17.15], [3.61, 0.91, 17.16], [6.02, 6.65, 19.07], [3.62, 6.65, 19.08], [3.61, 2.83, 20.97], [1.21, 2.83, 20.96], [3.61, 8.56, 22.91], [6.0, 8.56, 22.91], [10.78, 8.57, 3.79], [8.39, 8.57, 3.79], [5.98, 2.83, 5.75], [8.37, 2.83, 5.74], [8.36, 6.66, 7.61], [10.75, 6.66, 7.6], [8.36, 0.92, 9.57], [5.98, 0.92, 9.58], [8.36, 4.76, 11.35], [5.95, 4.74, 11.37], [10.81, 8.45, 13.35], [8.4, 8.41, 13.34], [6.06, 4.73, 15.31], [8.42, 4.71, 15.21], [6.02, 0.93, 17.15], [8.41, 0.93, 17.14], [10.82, 6.64, 19.08], [8.42, 6.64, 19.07], [8.41, 2.83, 20.96], [6.01, 2.83, 20.97], [8.41, 8.56, 22.91], [10.8, 8.56, 22.91], [3.13, 4.68, 11.53]], "top_of_the_easiest_route_A": [[4.8, 6.38, 0.0], [4.8, 3.39, 0.0], [2.4, 5.23, 0.0], [2.4, 8.3, 0.0], [4.8, 8.8, 1.51], [2.4, 2.55, 1.64], [2.4, 2.55, 25.06], [4.8, 8.8, 25.19], [9.6, 6.38, 0.0], [9.6, 3.39, 0.0], [7.2, 5.23, 0.0], [7.2, 8.3, 0.0], [9.6, 8.8, 1.51], [7.2, 2.55, 1.64], [7.2, 2.55, 25.06], [9.6, 8.8, 25.19], [1.2, 1.06, 0.0], [3.6, 1.06, 0.0], [5.97, 4.74, 1.99], [3.63, 4.74, 1.99], [3.63, 4.74, 24.72], [5.97, 4.74, 24.72], [6.0, 1.06, 0.0], [8.4, 1.06, 0.0], [10.77, 4.74, 1.99], [8.43, 4.74, 1.99], [8.43, 4.74, 24.72], [10.77, 4.74, 24.72], [4.8, 0.74, 2.24], [2.4, 6.95, 2.27], [4.8, 3.12, 3.54], [4.79, 6.31, 3.62], [2.39, 1.32, 4.09], [2.4, 4.5, 4.21], [2.37, 6.95, 5.34], [4.78, 0.6, 5.47], [4.78, 5.08, 6.0], [4.78, 8.3, 6.04], [2.42, 1.22, 7.31], [2.36, 4.44, 7.33], [2.38, 8.91, 7.89], [4.81, 2.62, 8.04], [4.7, 5.09, 9.31], [4.76, 8.22, 9.2], [2.42, 3.16, 9.68], [2.19, 6.38, 9.6], [4.76, 2.63, 11.14], [2.44, 8.7, 11.1], [5.42, 7.17, 11.68], [2.5, 0.78, 11.88], [2.48, 3.04, 13.73], [2.34, 6.21, 13.84], [4.53, 4.66, 13.36], [4.86, 1.14, 13.36], [2.47, 0.6, 14.95], [4.89, 6.95, 15.06], [2.46, 8.71, 15.6], [4.78, 2.59, 15.58], [2.41, 6.28, 16.86], [2.44, 3.18, 16.93], [4.82, 8.18, 17.47], [4.79, 4.99, 17.5], [4.83, 2.55, 18.72], [2.42, 8.87, 18.82], [2.4, 4.4, 19.34], [2.42, 1.19, 19.42], [4.81, 8.27, 20.65], [4.8, 5.06, 20.69], [4.81, 0.58, 21.23], [2.4, 6.93, 21.32], [2.41, 4.49, 22.49], [2.42, 1.3, 22.63], [4.81, 6.3, 23.08], [4.81, 3.12, 23.18], [2.41, 6.95, 24.43], [4.8, 0.73, 24.46], [9.6, 0.73, 2.24], [7.19, 6.95, 2.27], [9.59, 3.12, 3.52], [9.59, 6.31, 3.61], [7.19, 1.32, 4.08], [7.19, 4.49, 4.22], [7.16, 6.94, 5.37], [9.59, 0.61, 5.45], [9.54, 5.07, 5.98], [9.55, 8.32, 6.03], [7.19, 1.21, 7.33], [7.15, 4.4, 7.39], [7.18, 8.91, 7.86], [9.6, 2.54, 7.97], [9.52, 4.96, 9.1], [9.57, 8.17, 9.26], [7.19, 3.22, 9.8], [7.23, 6.36, 9.83], [9.62, 2.52, 11.06], [7.36, 8.86, 11.13], [9.65, 6.96, 11.72], [7.25, 0.73, 11.87], [6.93, 3.2, 13.36], [7.29, 6.09, 13.44], [9.56, 4.0, 13.4], [9.73, 1.23, 13.4], [7.23, 0.72, 14.89], [9.58, 6.92, 15.05], [7.24, 8.75, 15.67], [9.62, 2.53, 15.72], [7.18, 6.34, 16.88], [7.16, 3.19, 16.96], [9.62, 8.16, 17.45], [9.6, 4.98, 17.58], [9.62, 2.55, 18.75], [7.21, 8.87, 18.84], [7.2, 4.39, 19.35], [7.21, 1.18, 19.42], [9.61, 8.28, 20.66], [9.6, 5.07, 20.71], [9.61, 0.59, 21.25], [7.2, 6.93, 21.33], [7.21, 4.49, 22.49], [7.21, 1.3, 22.63], [9.6, 6.3, 23.09], [9.6, 3.11, 23.19], [7.2, 6.95, 24.43], [9.6, 0.72, 24.46], [5.98, 8.57, 3.79], [3.59, 8.58, 3.78], [1.19, 2.84, 5.73], [3.59, 2.85, 5.77], [3.56, 6.67, 7.57], [5.95, 6.65, 7.64], [3.62, 0.93, 9.59], [1.22, 0.92, 9.54], [6.1, 8.57, 13.46], [3.7, 8.35, 13.29], [1.25, 4.69, 15.37], [3.35, 6.18, 11.62], [1.23, 0.9, 17.19], [3.63, 0.92, 17.17], [6.0, 6.64, 19.1], [3.61, 6.63, 19.07], [3.61, 2.83, 20.96], [1.21, 2.82, 20.98], [3.61, 8.56, 22.91], [6.0, 8.56, 22.92], [10.78, 8.58, 3.78], [8.39, 8.57, 3.78], [5.99, 2.83, 5.76], [8.38, 2.83, 5.75], [8.34, 6.67, 7.6], [10.72, 6.68, 7.5], [8.4, 0.93, 9.57], [6.01, 0.94, 9.61], [8.44, 4.76, 11.41], [5.99, 4.78, 11.44], [10.86, 8.45, 13.37], [8.47, 8.43, 13.38], [5.97, 4.74, 15.3], [8.36, 4.72, 15.35], [6.02, 0.91, 17.12], [8.41, 0.93, 17.18], [10.8, 6.64, 19.1], [8.4, 6.64, 19.1], [8.41, 2.82, 20.97], [6.01, 2.82, 20.97], [8.41, 8.56, 22.91], [10.8, 8.56, 22.92], [1.45, 4.68, 11.48]]}, "notes_on_the_results": {"doubts": ["For Zn in place of Cu, with one Cu vacancy, at the boundary: its route along [001] passes a form with an atom on another element's site, and such routes weren't sought systematically.", "For Zn in place of Cu, with one Cu vacancy, at the boundary: its route along [1-30] passes a form with an atom on another element's site, and such routes weren't sought systematically.", "For Zn in place of Cu, with one Cu vacancy, in the perfect crystal: its route in any direction passes a form with an atom on another element's site, and such routes weren't sought systematically."]}, "run_times": ["search for forms and paths on the learned potential PET-MAD, 3 runs (167 atoms): 30 to 6,252 s each on 16 vCPUs (AMD EPYC 9755, Intel Xeon).", "r²SCAN relaxations of forms, paths and saddles in the DFT code, 23 runs (167 atoms): 12 to 100 s each on one H100.", "force constants on the learned potential PET-MAD, from which DFT's optimiser starts, 20 runs (167 atoms): 42 to 357 s each on 8 vCPUs (AMD EPYC, AMD EPYC 9755, Intel Xeon).", "search for forms and paths on the learned potential PET-MAD, 16 runs (95 to 167 atoms): 2 to 3,222 s each on 8 vCPUs (AMD EPYC, AMD EPYC 9755, Intel Xeon).", "r²SCAN single point, with a search for lower electronic states, in the DFT code, 23 runs (167 to 168 atoms): 29 to 42 s each on one H100.", "PBEsol stresses of the perfect crystal, for its lattice, in the DFT code (6 atoms): 51 s on 16 vCPUs (AMD EPYC).", "PBEsol single point, with a search for lower electronic states, in the DFT code, 14 runs (167 to 168 atoms): 17 to 24 s each on one H100.", "RPBE stresses of the perfect crystal, for its lattice, in the DFT code (6 atoms): 49 s on 16 vCPUs (AMD EPYC).", "RPBE single point, with a search for lower electronic states, in the DFT code, 14 runs (167 to 168 atoms): 19 to 31 s each on one H100.", "r²SCAN relaxations of forms, paths and saddles in the DFT code, 10 runs (95 atoms): 190 to 369 s each on 8 vCPUs (AMD EPYC 9755).", "r²SCAN single point, with a search for lower electronic states, in the DFT code, 8 runs (95 to 96 atoms): 247 to 468 s each on 8 vCPUs (AMD EPYC, AMD EPYC 9755).", "PBEsol single point, with a search for lower electronic states, in the DFT code, 4 runs (95 to 96 atoms): 120 to 174 s each on 8 vCPUs (AMD EPYC, AMD EPYC 9755).", "RPBE single point, with a search for lower electronic states, in the DFT code, 4 runs (95 to 96 atoms): 129 to 234 s each on 8 vCPUs (AMD EPYC, AMD EPYC 9755)."]}